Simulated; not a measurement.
{"formula": "Tl3SmSb2Se6", "space_group": "C2/m", "property": "relaxed structure and formation energy", "method": {"name": "r²SCAN+rVV10", "program": "our DFT code"}, "notes": ["A learned potential took the relaxation's first steps, and DFT finished it. No distortion of lower symmetry was looked for, except any that an order of spins or orbitals brings, so the crystal may be unstable against one.", "The values with spin–orbit coupling rest on a further run, with no atom moved. All the others leave it out. In our tests on six compounds, our DFT code and VASP differed by 0.01 eV per atom on average in the coupling's effect on the formation energy.", "The hull is built from a list of measured and predicted phases of these elements, in the same method. Most of those were relaxed by a learned potential and then loosely by DFT, which in a few left the potential's cell as it was.", "A label such as Tl1 counts that element's sites, in the structure's order.", "Our list of phases has no other structure of this formula, so none was compared.", "Sm is calculated as trivalent, with its 4f electrons held in the core, so their moment and levels are left out. Its PAW file is pslibrary's, regenerated with an added f projector that was set by agreement with VASP.", "Holding 4f in the core leaves false steps in formation energy from one lanthanide to the next. The energy above the hull mostly cancels these steps. A frozen 4f shell overstates the lanthanides' contraction. In our r²SCAN tests against measured cells, insulators' volumes were typically 2% too large with Pr or Nd and 1 to 2% too small with Dy to Tm, against 0.5% too large with Y, La or Lu. Sm's empty 4f level may really lie below the conduction band, and narrow the gap.", "Without spin–orbit coupling, a narrow gap in r²SCAN+rVV10 of a compound of Sb, Te, Hg or Tl can be too wide as well as too narrow.", "With spin–orbit coupling a gap in r²SCAN+rVV10 is usually too narrow, so it needn't be nearer the real one than the gap without.", "Its values with spin–orbit coupling are our DFT code's without it, plus the changes that VASP finds in r²SCAN, since our DFT code can't add it with our PAW files that hold 4f electrons in the core."], "values": {"formation_energy_eV_per_atom": -0.786, "energy_above_hull_meV_per_atom": 6, "band_gap_eV": 0.87, "gap_is_direct": false, "least_direct_gap_eV": 1.07, "density_g_per_cm3": 7.14, "volume_Å3_per_atom": 28.72, "magnetic_order_without_4f_moments": "none", "formation_energy_with_spin_orbit_eV_per_atom": -0.754, "band_gap_with_spin_orbit_eV": 0.72, "least_direct_gap_with_spin_orbit_eV": 0.93, "dimensions_of_bonding": 3, "is_polar": false, "nearest_neighbours_Å": {"Sb–Se": 2.87, "Sm–Se": 2.91, "Tl–Se": 3.25}, "neighbours": {"Tl1": "6 Se (2 at 3.25 and 4 at 3.26 Å) [TlSe₆ octahedron, angles 79 to 101°]", "Tl2": "6 Se (4 at 3.26 and 2 at 3.27 Å) [TlSe₆ octahedron, angles 79 to 102°]", "Sm": "6 Se (2 at 2.91 and 4 at 2.93 Å) [SmSe₆ octahedron, angles 87 to 93°]", "Sb": "6 Se (2 at 2.87 and 4 at 2.89 Å) [SbSe₆ octahedron]", "Se1": "2 Sb at 2.87 Å, 1 Sm at 2.91 Å and 3 Tl (1 at 3.25 and 2 at 3.26 Å)", "Se2": "2 Sb at 2.89 Å, 1 Sm at 2.93 Å and 3 Tl (2 at 3.26 and 1 at 3.27 Å)"}, "lowest_mixture_of_other_formulas": [{"formula": "TlSbSe2", "space_group": "P2_1/m", "share_of_atoms": 0.667, "formation_energy_eV_per_atom": -0.389, "structure_is_from": "the Materials Project"}, {"formula": "TlSmSe2", "space_group": "R-3m", "share_of_atoms": 0.333, "formation_energy_eV_per_atom": -1.599, "structure_is_from": "the Materials Project"}], "energy_above_that_mixture_meV_per_atom": 6}, "structure": {"cell": {"a": 7.254, "b": 12.558, "c": 7.942, "beta": 107.7}, "sites": [["Tl", "2a", 0, 0, 0], ["Tl", "4g", 0, 0.3362, 0], ["Sm", "2d", 0, 0.5, 0.5], ["Sb", "4h", 0, 0.1665, 0.5], ["Se", "4i", 0.2315, 0, 0.7084], ["Se", "8j", 0.2397, 0.3314, 0.7123]], "relaxed_in": "r²SCAN+rVV10", "before_relaxation": {"source": "a calculated one from the Alexandria database", "space_group": "C2/m", "cell": {"a": 7.362, "b": 12.744, "c": 8.032, "beta": 107.77}, "sites": [["Tl", "2a", 0, 0, 0], ["Tl", "4g", 0, 0.3353, 0], ["Sm", "2d", 0, 0.5, 0.5], ["Sb", "4h", 0, 0.1664, 0.5], ["Se", "4i", 0.2313, 0, 0.7066], ["Se", "8j", 0.2387, 0.3315, 0.7096]]}}, "notes_on_the_results": {"notes": ["Through its 6 Se, each Tl shares edges with 6 Tl, 2 Sm and 4 Sb, and corners with 2 Sm and 4 Sb. Through its 6 Se, Sm shares edges with 6 Tl and 6 Sb, and corners with 6 Tl. Through its 6 Se, Sb shares edges with 6 Tl, 3 Sm and 3 Sb, and corners with 6 Tl.", "The formation energy is relative to hcp Tl, rhombohedral Sm, rhombohedral Sb and trigonal Se.", "No moments survive from a start with parallel spins.", "The band gap is indirect, from the zone-boundary point k = (0, 0, 0.5) to the zone-boundary point k = (0, 1, 0). The least direct gap lies at the zone-boundary point k = (0, 1, 0). Here k is in the reciprocal axes of the conventional cell.", "In VASP's r²SCAN, the gap with spin–orbit coupling is 0.76 eV, against 0.92 eV without it. Its band edges weren't searched for again with spin–orbit coupling, so its gap with that may be too wide."], "on_the_method": {"known_error": "On compounds with a large volume per atom in our tests, it missed measured formation enthalpies by 0.06 eV per atom and volumes by 1.7% on average. Its competing phases and elements may have used any of our builds. Put on one zero, their energies agreed within 0.13 meV per atom in nine of ten, but about one magnetic run in fifty ended in another state."}}, "run_times": {"relaxation_and_ground_state": ["The learned potential PET-OMat, first guess at the structure, which DFT may not use (12 atoms): 6 s on 4 vCPUs (Intel Xeon).", "Our DFT code, r²SCAN+rVV10 single point (12 atoms, 30 k-points, spin-polarised): 32 s on 4 vCPUs (Intel Xeon).", "Our DFT code, r²SCAN+rVV10 relaxation, 2 runs (12 atoms, 5 steps): 5 s (30 k-points) and 21 s (5×5×5 k-mesh) on 16 vCPUs.", "Our DFT code, r²SCAN+rVV10 single point with band energies (12 atoms, 30 k-points, bands at 70 k-points): 15 s on 16 vCPUs (Intel Xeon).", "Our DFT code, r²SCAN+rVV10 single point with band energies (12 atoms, 30 k-points, bands at 19 k-points): 24 s on 4 vCPUs (Intel Xeon)."]}}